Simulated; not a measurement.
{"formula": "Cr2GaN", "space_group": "P6_3/mmc", "property": "surface energy and work function", "of": {"face": "(1 0 -1 0)", "termination": "Ga, with 2 Cr at 0.81 Å beneath it as cut"}, "method": {"name": "r²SCAN on a slab", "program": "dft", "known_error": "In our r²SCAN tests on four faces of Fe and Ni, work functions were 0.25 to 1.0 eV too low, and Fe's mean surface energy matched measurement; other magnets' are untested."}, "notes": ["The slab was started in the crystal's magnetic order, and no other was tried at the face.", "The surface stress is rough: in our test on one face of a metal, it went from 0.8 to 1.9 N/m with the mesh and the thickness.", "The moments are sizes, for each element's outermost atoms, however deep those lie. Each is within a sphere whose radius is about 0.4 of its atom's shortest bond, so a change in that bond at the face changes the value by that alone.", "The cut isn't flat, but goes round some atoms.", "The cut breaks 31.3 Cr–Cr (2.84 to 2.91 Å), 10.4 Cr–Ga (2.63 Å), 10.4 Cr–N (2.04 Å) and 10.4 Ga–Ga (2.84 Å) bonds per nm², for the two new faces together.", "The slab is bare and stoichiometric. A learned potential (PET-OMat) chose its cut and starting positions, from which r²SCAN relaxed it. A reconstruction may have been missed, and no other thickness was tried.", "The remaining notes are on the crystal's structure and ground state.", "r²SCAN can give a metal moments that are too large, or that the real one lacks, and can choose the wrong order."], "caution": "The crystal's structure or ground state is in some doubt; see the notes after the results.", "values": {"surface_energy_J_per_m2": 1.48, "work_function_eV": 4.15, "tensile_surface_stress_averaged_over_directions_N_per_m": 2.0, "outer_atoms_move_out_from_slab_middle_A": {"Ga": -0.05}, "moment_within_spheres_of_topmost_atoms_μB": {"Cr": 2.38}, "their_moment_within_spheres_in_the_crystal_μB": {"Cr": 2.2}}, "structure": {"cell": {"a": 2.881, "c": 12.941}, "sites": [["Cr", "4f", "1/3", "2/3", 0.5898], ["Ga", "2c", "1/3", "2/3", 0.25], ["N", "2a", 0, 0, 0]], "relaxed_in": "r²SCAN", "starting_structure": "a calculated one from the Materials Project", "slab": {"atoms": 48, "thickness_A": 14.5, "surface_cell": {"a": 2.96, "b": 12.94, "gamma": 90.0}}}, "ground_state": {"method": "r²SCAN", "program": "dft", "energy_above_hull_meV_per_atom": 32, "magnetic_order": "antiferromagnetic"}, "notes_on_the_results": {"notes": ["The remaining notes are on the crystal's structure and ground state.", "In its magnetic order, a distortion strains the crystal by up to 3.0% and shifts atoms by up to 0.06 Å, which is averaged out in the structure that is given."]}, "run_times": {"this_property": ["The learned potential PET-OMat, first guess at the structure, which DFT may not use (16 atoms): 8 s on 4 vCPUs (AMD EPYC).", "The learned potential PET-OMat, screening and relaxations of candidate slabs, 4 runs: from 16 s (at most 121 atoms) to 3.4 min (at most 96 atoms, 9 faces) on 16 vCPUs (AMD EPYC), summing to 5.7 min.", "r²SCAN relaxation in a fixed cell, 4 runs (spin-polarised, cell with vacuum): from 51 s (16 atoms, 104 k-points, 7 steps) to 12 min (80 atoms, 21 k-points, 7 steps) on 16 vCPUs (AMD EPYC), summing to 18 min.", "r²SCAN single point, 7 runs (spin-polarised): from 38 s (16 atoms, 1,330 k-points) to 2.9 min (32 atoms, 114 k-points, cell with vacuum) on 16 vCPUs (AMD EPYC), summing to 10 min.", "r²SCAN single point (80 atoms, 50 k-points, spin-polarised, cell with vacuum): 8.1 min on 32 vCPUs (AMD EPYC).", "r²SCAN relaxation in a fixed cell (80 atoms, 21 k-points, spin-polarised, cell with vacuum, 7 steps): 6.0 min on 16 vCPUs (AMD EPYC).", "r²SCAN single point (80 atoms, 50 k-points, spin-polarised, cell with vacuum): 11 min on 16 vCPUs (AMD EPYC).", "Together these used 18 vCPU-hours.", "These runs were for 5 cuts of its faces together."]}}